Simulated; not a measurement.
{"formula": "Cu2(HF)2(HF2)F2", "space_group": "C2/c", "property": "relaxed structure and formation energy", "method": {"name": "r²SCAN", "program": "dft", "known_error": "On oxides and halides in our tests, it missed measured formation enthalpies by 0.07 eV per atom and volumes by 1% on average. Its competing phases and elements may have used any of our builds. Put on one zero, their energies agreed within 0.13 meV per atom in nine of ten, but about one magnetic run in fifty ended in another state."}, "notes": ["The hull is built from a list of measured and predicted phases of these elements, in the same method. Most of those were relaxed by a learned potential and then loosely by DFT, which in a few left the potential's cell as it was.", "In our tests the cohesive energies of 22 transition metals missed by 0.4 eV per atom on average, and a compound carries its elements' errors in proportion.", "The formation energy leaves out zero-point energy, which matters with so much hydrogen.", "A label such as H1 counts that element's sites, in the structure's order.", "The formation energy is relative to fcc Cu, H₂ molecules and F₂ molecules.", "Our list of phases has no other structure of this formula, so none was compared.", "r²SCAN can choose the wrong magnetic order, or give one to a crystal that really has none."], "caution": "Some of these results are doubtful; see the notes after them.", "structure": {"cell": {"a": 9.966, "b": 5.736, "c": 10.113, "beta": 117.41}, "sites": [["Cu", "8f", 0.0762, 0.2452, 0.0027], ["H", "4e", 0, 0.4832, 0.25], ["H", "8f", 0.1701, 0.0791, 0.7606], ["F", "8f", 0.0024, 0.4845, 0.3633], ["F", "8f", 0.1105, 0.0467, 0.623], ["F", "8f", 0.2143, 0.1112, 0.875]], "relaxed_in": "r²SCAN", "before_relaxation": {"source": "a calculated one from the Alexandria database", "space_group": "C2/c", "cell": {"a": 10.298, "b": 5.689, "c": 10.199, "beta": 116.63}, "sites": [["Cu", "8f", 0.0807, 0.2459, 0.0036], ["H", "4e", 0, 0.4741, 0.25], ["H", "8f", 0.1685, 0.0815, 0.7567], ["F", "8f", 0.0152, 0.4738, 0.3685], ["F", "8f", 0.1064, 0.0525, 0.6222], ["F", "8f", 0.2167, 0.1099, 0.8732]]}}, "values": {"formation_energy_eV_per_atom": -1.586, "energy_above_hull_meV_per_atom": 62, "cohesive_energy_eV_per_atom": 3.41, "band_gap_eV": 0.16, "gap_is_direct": false, "least_direct_gap_eV": 0.19, "density_g_per_cm3": 3.16, "volume_Å3_per_atom": 11.66, "magnetic_order": "ferromagnetic", "kind_of_order_is_decided_in_this_method": false, "net_moment_μB_per_formula_unit": 1.0, "dimensions_of_bonding": 3, "is_polar": false, "nearest_neighbours_Å": {"H–F": 1.05, "Cu–F": 1.99}, "neighbours": {"Cu": "6 F (4 at 1.99 to 2.05 and 2 at 2.30 to 2.40 Å) [CuF₆ octahedron, uneven bonds, angles 76 to 104°]", "H1": "2 F at 1.14 Å (179° apart)", "H2": "2 F at 1.05 and 1.25 Å (177° apart)", "F1": "1 H at 1.14 Å and 2 Cu at 1.99 and 2.30 Å (Cu–F–Cu 99°)", "F2": "1 H at 1.25 Å and 2 Cu at 2.00 and 2.05 Å (Cu–F–Cu 104°)", "F3": "1 H at 1.05 Å and 2 Cu at 2.05 and 2.40 Å (Cu–F–Cu 103°)"}, "shortest_distances_of_other_pairs_Å": {"Cu–Cu": 3.19}, "lowest_mixture_of_other_formulas": [{"formula": "HF", "space_group": "Cmc2_1", "share_of_atoms": 0.545, "formation_energy_eV_per_atom": -1.647, "structure_is_from": "our own calculations"}, {"formula": "CuF2", "space_group": "P2_1/c", "share_of_atoms": 0.409, "formation_energy_eV_per_atom": -1.833, "structure_is_from": "the Materials Project"}, {"formula": "Cu", "share_of_atoms": 0.045}], "energy_above_that_mixture_meV_per_atom": 62}, "notes_on_the_results": {"notes": ["DFT reaches this structure both by itself and after a learned potential has taken the relaxation's first steps. No distortion of lower symmetry was looked for, except any that an order of spins or orbitals brings, so the crystal may be unstable against one.", "Through its 6 F, Cu shares edges with 3 Cu.", "The relaxed crystal is itself among the listed phases, one from Alexandria.", "The magnetic order is undecided, since the lowest states are too close to rank with confidence.", "The band gap is indirect, from the zone-boundary point k = (1, 0, 0) to a point near k = (0.01, 0.41, 0.01). Both edges of the gap belong to the minority spin. The least direct gap within one spin lies at the zone-boundary point k = (1, 0, 0). Here k is in the reciprocal axes of the conventional cell.", "Without a U, the gap in r²SCAN of a compound with moments on an open d shell can be several times too narrow."]}, "run_times": {"relaxation_and_ground_state": ["The learned potential PET-MAD, first guess at the structure, which DFT may not use (22 atoms): 15 s on 4 vCPUs (Intel Xeon).", "r²SCAN single point, 24 runs (spin-polarised): from 7 s (22 atoms, 48 k-points) to 68 s (44 atoms, 96 k-points) on 16 vCPUs, summing to 9.1 min.", "r²SCAN single point (22 atoms, 75 k-points, light settings): 13 s on 4 vCPUs (Intel Xeon).", "r²SCAN relaxation, 2 runs (22 atoms, spin-polarised): 10 s (48 k-points, 9 steps) and 19 s (75 k-points, 7 steps) on 16 vCPUs.", "r²SCAN single point with band energies, 2 runs (22 atoms, 192 k-points, spin-polarised): 19 s (bands at 20 k-points) and 35 s (bands at 156 k-points) on 16 vCPUs (Intel Xeon).", "Together these used 2.8 vCPU-hours."]}}